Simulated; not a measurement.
{"material": "amorphous Y₀.₉Nb₀.₁O₁.₆ on GaN", "family": "amorphous insulators on GaN and silicon carbide", "design": {"channel": "GaN", "host": "Y", "guest": "Nb", "share": 0.1, "nitrogen": 0}, "what": "one periodic stack of amorphous Y₀.₉Nb₀.₁O₁.₆ and GaN(0001), with two interfaces", "formula": "Ga120Nb4Y36H18N120O73", "method": "Quenched from the melt with the learned potential PET-MAD, and partly relaxed in r²SCAN with the channel's inner planes held. The barriers use this stack's line-up, HSE06 edges for the channel, and dielectric-dependent PBE0 edges for the vibrating glass. The channel is two mirrored halves, whose backs are capped with hydrogen and face each other across a gap.", "check_against_measurements": {"summary": "Barriers for holes were compared with 18 photoemission values from three groups, mostly of simple oxides on GaN. A change of insulator within one group's values was 0.63 eV off, against 1.03 eV for predicting no change, but among the metal oxides alone it was hardly better than predicting no change. Barriers for electrons failed the same check (1.6 eV off, no better than no change), and oxynitrides, the interface's own dipole and the other properties are unchecked.", "properties": {"barrier for holes": {"bar": "missed, with an error in a change of 0.63 eV, where 0.5 was allowed and predicting no change gives 1.03", "least_change_taken_as_resolved": "0.65 eV"}}, "failed": {"barrier for electrons": "an error in a change of 1.63 eV, against a bar of 0.50 and 1.60 for predicting no change"}}, "known_limit": "Against 12 measured cases on GaN and SiC, ten of this method's conduction edges were within about 0.8 eV, as often high as low. MgO's was about 3 eV too low, and that of an oxide of Al and Ti 1.5 eV too high. So a change in the barrier for electrons between insulators was no better than predicting none.", "caveats": ["By our own rule, a cell is partly crystallised if its cations' strongest Bragg peak is over half a perfect crystal's. Glassy ones have 0.15 to 0.4 of it, and some lie between.", "The hybrid's gaps of these glasses can miss those of real films by about 2 eV either way. Silica's is 9.9 eV against a measured 8.9 (Afanas'ev and Stesmans, 2000), and MgO's barriers on GaN are 2.3 eV for holes and 0.1 for electrons, against a measured 1.2 and 2.8 (Supardan and colleagues, 2019)."], "quench_ps": 13.8, "partly_crystallised": false, "strongest_bragg_peak_of_the_cations": 0.411, "barriers_ev": {"electrons": 1.162, "holes": 1.379}, "r2scan_gap_at_one_k_point_ev": 2.292, "largest_force_left_ev_angstrom": 0.071, "structure_from_learned_potential": {"lattice_angstrom": [[9.567, 5.524, 0.0], [-9.567, 5.524, 0.0], [0.0, 0.0, 46.055]], "sites_fractional": [["Ga", 0.994, 0.4995, 0.6087], ["Ga", 0.1758, 0.8362, 0.6129], ["Ga", 0.0027, 0.0108, 0.6119], ["Ga", 0.1712, 0.3475, 0.6087], ["Ga", 0.3377, 0.6731, 0.6097], ["Ga", 0.3313, 0.1674, 0.6091], ["Ga", 0.5011, 0.5008, 0.6051], ["Ga", 0.6718, 0.838, 0.6094], ["Ga", 0.51, 0.0049, 0.6117], ["Ga", 0.6624, 0.3356, 0.6086], ["Ga", 0.8365, 0.6713, 0.6017], ["Ga", 0.8385, 0.177, 0.6111], ["N", 0.1664, 0.6681, 0.5966], ["N", 0.3386, 0.0013, 0.5968], ["N", 0.167, 0.1742, 0.5957], ["N", 0.3379, 0.5093, 0.5939], ["N", 0.5046, 0.8371, 0.5954], ["N", 0.4968, 0.3315, 0.5936], ["N", 0.6704, 0.6718, 0.5938], ["N", 0.8367, 0.0074, 0.5965], ["N", 0.6711, 0.1726, 0.5959], ["N", 0.8296, 0.5017, 0.5939], ["N", 0.0069, 0.8409, 0.598], ["N", 0.9998, 0.3377, 0.5945], ["Ga", 0.167, 0.6671, 0.5537], ["Ga", 0.3349, 0.0001, 0.5539], ["Ga", 0.1668, 0.168, 0.5534], ["Ga", 0.3327, 0.5012, 0.5522], ["Ga", 0.5003, 0.834, 0.5533], ["Ga", 0.4993, 0.332, 0.5521], ["Ga", 0.6659, 0.6678, 0.5514], ["Ga", 0.8341, 0.0017, 0.5538], ["Ga", 0.6673, 0.1666, 0.5535], ["Ga", 0.8327, 0.4983, 0.5516], ["Ga", 0.004, 0.8372, 0.5531], ["Ga", 0.9994, 0.333, 0.5527], ["N", 0.0, 0.5, 0.5389], ["N", 0.1667, 0.8333, 0.5389], ["N", 0.0, 0.0, 0.5389], ["N", 0.1667, 0.3333, 0.5389], ["N", 0.3333, 0.6667, 0.5389], ["N", 0.3333, 0.1667, 0.5389], ["N", 0.5, 0.5, 0.5389], ["N", 0.6667, 0.8333, 0.5389], ["N", 0.5, 0.0, 0.5389], ["N", 0.6667, 0.3333, 0.5389], ["N", 0.8333, 0.6667, 0.5389], ["N", 0.8333, 0.1667, 0.5389], ["Ga", 0.0, 0.5, 0.4964], ["Ga", 0.1667, 0.8333, 0.4964], ["Ga", 0.0, 0.0, 0.4964], ["Ga", 0.1667, 0.3333, 0.4964], ["Ga", 0.3333, 0.6667, 0.4964], ["Ga", 0.3333, 0.1667, 0.4964], ["Ga", 0.5, 0.5, 0.4964], ["Ga", 0.6667, 0.8333, 0.4964], ["Ga", 0.5, 0.0, 0.4964], ["Ga", 0.6667, 0.3333, 0.4964], ["Ga", 0.8333, 0.6667, 0.4964], ["Ga", 0.8333, 0.1667, 0.4964], ["N", 0.1667, 0.6667, 0.4825], ["N", 0.3333, 1.0, 0.4825], ["N", 0.1667, 0.1667, 0.4825], ["N", 0.3333, 0.5, 0.4825], ["N", 0.5, 0.8333, 0.4825], ["N", 0.5, 0.3333, 0.4825], ["N", 0.6667, 0.6667, 0.4825], ["N", 0.8333, 1.0, 0.4825], ["N", 0.6667, 0.1667, 0.4825], ["N", 0.8333, 0.5, 0.4825], ["N", 0.0, 0.8333, 0.4825], ["N", 1.0, 0.3333, 0.4825], ["Ga", 0.1667, 0.6667, 0.44], ["Ga", 0.3333, 1.0, 0.44], ["Ga", 0.1667, 0.1667, 0.44], ["Ga", 0.3333, 0.5, 0.44], ["Ga", 0.5, 0.8333, 0.44], ["Ga", 0.5, 0.3333, 0.44], ["Ga", 0.6667, 0.6667, 0.44], ["Ga", 0.8333, 1.0, 0.44], ["Ga", 0.6667, 0.1667, 0.44], ["Ga", 0.8333, 0.5, 0.44], ["Ga", 0.0, 0.8333, 0.44], ["Ga", 1.0, 0.3333, 0.44], ["N", 0.0, 0.5, 0.4261], ["N", 0.1667, 0.8333, 0.4261], ["N", 0.0, 0.0, 0.4261], ["N", 0.1667, 0.3333, 0.4261], ["N", 0.3333, 0.6667, 0.4261], ["N", 0.3333, 0.1667, 0.4261], ["N", 0.5, 0.5, 0.4261], ["N", 0.6667, 0.8333, 0.4261], ["N", 0.5, 0.0, 0.4261], ["N", 0.6667, 0.3333, 0.4261], ["N", 0.8333, 0.6667, 0.4261], ["N", 0.8333, 0.1667, 0.4261], ["Ga", 0.0, 0.5, 0.3836], ["Ga", 0.1667, 0.8333, 0.3836], ["Ga", 0.0, 0.0, 0.3836], ["Ga", 0.1667, 0.3333, 0.3836], ["Ga", 0.3333, 0.6667, 0.3836], ["Ga", 0.3333, 0.1667, 0.3836], ["Ga", 0.5, 0.5, 0.3836], ["Ga", 0.6667, 0.8333, 0.3836], ["Ga", 0.5, 0.0, 0.3836], ["Ga", 0.6667, 0.3333, 0.3836], ["Ga", 0.8333, 0.6667, 0.3836], ["Ga", 0.8333, 0.1667, 0.3836], ["N", 0.1667, 0.6667, 0.3698], ["N", 0.3333, 1.0, 0.3698], ["N", 0.1667, 0.1667, 0.3698], ["N", 0.3333, 0.5, 0.3698], ["N", 0.5, 0.8333, 0.3698], ["N", 0.5, 0.3333, 0.3698], ["N", 0.6667, 0.6667, 0.3698], ["N", 0.8333, 1.0, 0.3698], ["N", 0.6667, 0.1667, 0.3698], ["N", 0.8333, 0.5, 0.3698], ["N", 0.0, 0.8333, 0.3698], ["N", 1.0, 0.3333, 0.3698], ["H", 0.3333, 1.0, 0.3476], ["H", 0.1667, 0.1667, 0.3476], ["H", 0.3333, 0.5, 0.3476], ["H", 0.5, 0.8333, 0.3476], ["H", 0.6667, 0.6667, 0.3476], ["H", 0.6667, 0.1667, 0.3476], ["H", 0.8333, 0.5, 0.3476], ["H", 0.0, 0.8333, 0.3476], ["H", 1.0, 0.3333, 0.3476], ["Ga", 0.9958, 0.4988, 0.9981], ["Ga", 0.1689, 0.8287, 0.0028], ["Ga", 0.9972, 0.0047, 0.0013], ["Ga", 0.1684, 0.3334, 0.9976], ["Ga", 0.3321, 0.6617, 0.0005], ["Ga", 0.323, 0.155, 0.9984], ["Ga", 0.5013, 0.4981, 0.0006], ["Ga", 0.6601, 0.8267, 0.0003], ["Ga", 0.5076, 0.0039, 0.0026], ["Ga", 0.6635, 0.3314, 0.9996], ["Ga", 0.8401, 0.6768, 0.9982], ["Ga", 0.8344, 0.168, 0.9983], ["N", 0.1646, 0.6585, 0.0143], ["N", 0.3368, 0.9988, 0.0146], ["N", 0.166, 0.1681, 0.0141], ["N", 0.3354, 0.4982, 0.014], ["N", 0.4972, 0.8307, 0.0144], ["N", 0.4939, 0.3265, 0.0125], ["N", 0.6687, 0.6652, 0.0137], ["N", 0.8253, 0.9976, 0.0135], ["N", 0.6725, 0.1722, 0.0145], ["N", 0.8298, 0.5026, 0.0125], ["N", 0.004, 0.8385, 0.0143], ["N", 0.9998, 0.3331, 0.0127], ["Ga", 0.1661, 0.6646, 0.0565], ["Ga", 0.3339, 0.0007, 0.0567], ["Ga", 0.1672, 0.1676, 0.0561], ["Ga", 0.3331, 0.4991, 0.0562], ["Ga", 0.4996, 0.8325, 0.0567], ["Ga", 0.499, 0.3319, 0.0557], ["Ga", 0.6675, 0.6664, 0.0562], ["Ga", 0.8321, 0.0002, 0.0561], ["Ga", 0.6687, 0.1683, 0.0566], ["Ga", 0.8333, 0.5007, 0.0554], ["Ga", 0.9999, 0.8338, 0.0565], ["Ga", 0.0003, 0.3334, 0.0553], ["N", 0.0, 0.5, 0.0703], ["N", 0.1667, 0.8333, 0.0703], ["N", 0.0, 0.0, 0.0703], ["N", 0.1667, 0.3333, 0.0703], ["N", 0.3333, 0.6667, 0.0703], ["N", 0.3333, 0.1667, 0.0703], ["N", 0.5, 0.5, 0.0703], ["N", 0.6667, 0.8333, 0.0703], ["N", 0.5, 0.0, 0.0703], ["N", 0.6667, 0.3333, 0.0703], ["N", 0.8333, 0.6667, 0.0703], ["N", 0.8333, 0.1667, 0.0703], ["Ga", 0.0, 0.5, 0.1128], ["Ga", 0.1667, 0.8333, 0.1128], ["Ga", 0.0, 0.0, 0.1128], ["Ga", 0.1667, 0.3333, 0.1128], ["Ga", 0.3333, 0.6667, 0.1128], ["Ga", 0.3333, 0.1667, 0.1128], ["Ga", 0.5, 0.5, 0.1128], ["Ga", 0.6667, 0.8333, 0.1128], ["Ga", 0.5, 0.0, 0.1128], ["Ga", 0.6667, 0.3333, 0.1128], ["Ga", 0.8333, 0.6667, 0.1128], ["Ga", 0.8333, 0.1667, 0.1128], ["N", 0.1667, 0.6667, 0.1267], ["N", 0.3333, 1.0, 0.1267], ["N", 0.1667, 0.1667, 0.1267], ["N", 0.3333, 0.5, 0.1267], ["N", 0.5, 0.8333, 0.1267], ["N", 0.5, 0.3333, 0.1267], ["N", 0.6667, 0.6667, 0.1267], ["N", 0.8333, 1.0, 0.1267], ["N", 0.6667, 0.1667, 0.1267], ["N", 0.8333, 0.5, 0.1267], ["N", 0.0, 0.8333, 0.1267], ["N", 1.0, 0.3333, 0.1267], ["Ga", 0.1667, 0.6667, 0.1692], ["Ga", 0.3333, 1.0, 0.1692], ["Ga", 0.1667, 0.1667, 0.1692], ["Ga", 0.3333, 0.5, 0.1692], ["Ga", 0.5, 0.8333, 0.1692], ["Ga", 0.5, 0.3333, 0.1692], ["Ga", 0.6667, 0.6667, 0.1692], ["Ga", 0.8333, 1.0, 0.1692], ["Ga", 0.6667, 0.1667, 0.1692], ["Ga", 0.8333, 0.5, 0.1692], ["Ga", 0.0, 0.8333, 0.1692], ["Ga", 1.0, 0.3333, 0.1692], ["N", 0.0, 0.5, 0.1831], ["N", 0.1667, 0.8333, 0.1831], ["N", 0.0, 0.0, 0.1831], ["N", 0.1667, 0.3333, 0.1831], ["N", 0.3333, 0.6667, 0.1831], ["N", 0.3333, 0.1667, 0.1831], ["N", 0.5, 0.5, 0.1831], ["N", 0.6667, 0.8333, 0.1831], ["N", 0.5, 0.0, 0.1831], ["N", 0.6667, 0.3333, 0.1831], ["N", 0.8333, 0.6667, 0.1831], ["N", 0.8333, 0.1667, 0.1831], ["Ga", 0.0, 0.5, 0.2256], ["Ga", 0.1667, 0.8333, 0.2256], ["Ga", 0.0, 0.0, 0.2256], ["Ga", 0.1667, 0.3333, 0.2256], ["Ga", 0.3333, 0.6667, 0.2256], ["Ga", 0.3333, 0.1667, 0.2256], ["Ga", 0.5, 0.5, 0.2256], ["Ga", 0.6667, 0.8333, 0.2256], ["Ga", 0.5, 0.0, 0.2256], ["Ga", 0.6667, 0.3333, 0.2256], ["Ga", 0.8333, 0.6667, 0.2256], ["Ga", 0.8333, 0.1667, 0.2256], ["N", 0.1667, 0.6667, 0.2395], ["N", 0.3333, 1.0, 0.2395], ["N", 0.1667, 0.1667, 0.2395], ["N", 0.3333, 0.5, 0.2395], ["N", 0.5, 0.8333, 0.2395], ["N", 0.5, 0.3333, 0.2395], ["N", 0.6667, 0.6667, 0.2395], ["N", 0.8333, 1.0, 0.2395], ["N", 0.6667, 0.1667, 0.2395], ["N", 0.8333, 0.5, 0.2395], ["N", 0.0, 0.8333, 0.2395], ["N", 1.0, 0.3333, 0.2395], ["H", 0.3333, 1.0, 0.2616], ["H", 0.1667, 0.1667, 0.2616], ["H", 0.3333, 0.5, 0.2616], ["H", 0.5, 0.8333, 0.2616], ["H", 0.6667, 0.6667, 0.2616], ["H", 0.6667, 0.1667, 0.2616], ["H", 0.8333, 0.5, 0.2616], ["H", 0.0, 0.8333, 0.2616], ["H", 1.0, 0.3333, 0.2616], ["O", 0.158, 0.2586, 0.7688], ["O", 0.4938, 0.113, 0.9149], ["O", 0.3488, 0.5751, 0.7552], ["O", 0.1742, 0.4011, 0.6466], ["O", 0.2118, 0.2921, 0.8374], ["O", 0.5097, 0.5025, 0.9592], ["Y", 0.3052, 0.3742, 0.7319], ["Y", 0.8056, 0.137, 0.8658], ["O", 0.7236, 0.6313, 0.7541], ["Y", 0.0639, 0.2316, 0.6765], ["O", 0.644, 0.3393, 0.6481], ["O", 0.8698, 0.7098, 0.9583], ["Y", 0.4296, 0.2946, 0.9311], ["O", 0.3249, 0.2117, 0.8861], ["O", 0.3565, 0.6671, 0.9597], ["O", 0.196, 0.8384, 0.6533], ["O", 0.6612, 0.5496, 0.851], ["Y", 0.36, 0.8783, 0.9384], ["O", 0.9026, 0.1122, 0.7105], ["Y", 0.1141, 0.728, 0.878], ["Y", 0.613, 0.1823, 0.8093], ["O", 0.1489, 0.484, 0.8111], ["O", 0.9354, 0.0713, 0.8375], ["Nb", 0.4816, 0.6347, 0.9357], ["Y", 0.7613, 0.4226, 0.8658], ["Y", 0.0201, 0.2489, 0.8043], ["O", 0.5465, 0.0211, 0.9629], ["Y", 0.2986, 0.2015, 0.796], ["O", 0.7985, 0.9478, 0.7588], ["O", 0.3943, 0.5994, 0.8531], ["Y", 0.3862, 0.059, 0.8691], ["O", 0.6287, 0.7319, 0.9024], ["O", 0.3764, 0.0605, 0.7038], ["O", 0.2322, 0.7136, 0.7092], ["O", 0.1436, 0.9373, 0.8523], ["O", 0.5818, 0.1297, 0.7615], ["O", 0.3171, 0.1631, 0.6488], ["O", 0.1552, 0.4216, 0.7066], ["O", 0.3867, 0.4817, 0.9093], ["Y", 0.4753, 0.3381, 0.6723], ["Y", 0.6776, 0.5714, 0.8017], ["Y", 0.5049, 0.6573, 0.6708], ["O", 0.9464, 0.5083, 0.7085], ["O", 0.9441, 0.9353, 0.9013], ["O", 0.8571, 0.1985, 0.6521], ["Y", 0.0385, 0.3748, 0.9313], ["O", 0.8055, 0.3249, 0.9095], ["Nb", 0.4892, 0.7754, 0.8721], ["O", 0.1083, 0.0014, 0.7815], ["O", 0.412, 0.2476, 0.7517], ["O", 0.1767, 0.3508, 0.9587], ["O", 0.0132, 0.0314, 0.6519], ["O", 0.77, 0.1174, 0.8007], ["Y", 0.0231, 0.0365, 0.741], ["Y", 0.9543, 0.4896, 0.8028], ["O", 0.6377, 0.7936, 0.9597], ["Y", 0.4482, 0.4256, 0.8668], ["Y", 0.9089, 0.661, 0.7318], ["O", 0.9799, 0.012, 0.9619], ["Y", 0.5882, 0.718, 0.7436], ["O", 0.6674, 0.1424, 0.7076], ["O", 0.5067, 0.5008, 0.6443], ["O", 0.5784, 0.7209, 0.7929], ["O", 0.6214, 0.3518, 0.7084], ["O", 0.0164, 0.6436, 0.8364], ["O", 0.2921, 0.1171, 0.9589], ["Nb", 0.5165, 0.1864, 0.7292], ["O", 0.6456, 0.3156, 0.9579], ["Y", 0.0799, 0.913, 0.9403], ["O", 0.4553, 0.4252, 0.8063], ["Y", 0.3923, 0.884, 0.6839], ["O", 0.6292, 0.1843, 0.8571], ["O", 0.398, 0.1116, 0.8211], ["O", 0.121, 0.549, 0.8961], ["Y", 0.0612, 0.834, 0.8108], ["O", 0.2262, 0.9048, 0.9068], ["Y", 0.1345, 0.4339, 0.8609], ["O", 0.4884, 0.5199, 0.7062], ["O", 0.0206, 0.244, 0.8897], ["O", 0.6646, 0.8866, 0.8536], ["O", 0.608, 0.4121, 0.9006], ["O", 0.8475, 0.7796, 0.8209], ["Y", 0.1391, 0.5679, 0.6725], ["O", 0.1944, 0.1796, 0.705], ["Y", 0.791, 0.3421, 0.6788], ["Y", 0.8067, 0.519, 0.9347], ["O", 0.3807, 0.8496, 0.8596], ["O", 0.9534, 0.4945, 0.6472], ["O", 0.5594, 0.8281, 0.704], ["O", 0.6864, 0.8245, 0.6489], ["O", 0.0274, 0.6601, 0.7701], ["Y", 0.132, 0.5451, 0.7414], ["O", 0.0077, 0.8685, 0.7139], ["O", 0.9667, 0.4896, 0.9585], ["O", 0.4206, 0.7573, 0.9101], ["O", 0.7314, 0.4073, 0.8109], ["O", 0.5494, 0.001, 0.6505], ["Y", 0.7629, 0.916, 0.8069], ["O", 0.3482, 0.6955, 0.6507], ["O", 0.6923, 0.0389, 0.9075], ["O", 0.9504, 0.3462, 0.7663], ["O", 0.8935, 0.6374, 0.8925], ["Nb", 0.6674, 0.1685, 0.9325], ["Y", 0.8006, 0.7559, 0.8717], ["Y", 0.728, 0.0035, 0.6773], ["O", 0.9194, 0.3423, 0.8433], ["Y", 0.1005, 0.1056, 0.8698], ["O", 0.8285, 0.1679, 0.9567], ["Y", 0.1565, 0.9891, 0.6778], ["Y", 0.7866, 0.1433, 0.7481], ["O", 0.178, 0.8152, 0.9636], ["Y", 0.8032, 0.9557, 0.934], ["Y", 0.3648, 0.5545, 0.8022]]}, "structure_after_r2scan": {"lattice_angstrom": [[9.567, 5.524, 0.0], [-9.567, 5.524, 0.0], [0.0, 0.0, 46.055]], "sites_fractional": [["Ga", 0.9931, 0.4978, 0.6089], ["Ga", 0.1758, 0.8347, 0.6129], ["Ga", 0.002, 0.0085, 0.6119], ["Ga", 0.1707, 0.3459, 0.609], ["Ga", 0.337, 0.6717, 0.6097], ["Ga", 0.3304, 0.1657, 0.6095], ["Ga", 0.5007, 0.4991, 0.6055], ["Ga", 0.6705, 0.8356, 0.6096], ["Ga", 0.5098, 0.0033, 0.6119], ["Ga", 0.6622, 0.3339, 0.6089], ["Ga", 0.8359, 0.6701, 0.6022], ["Ga", 0.8382, 0.175, 0.6112], ["N", 0.1658, 0.6664, 0.5967], ["N", 0.3387, 0.0004, 0.5969], ["N", 0.1664, 0.1728, 0.5958], ["N", 0.3377, 0.5079, 0.5942], ["N", 0.5039, 0.8357, 0.5955], ["N", 0.4965, 0.33, 0.5939], ["N", 0.6696, 0.67, 0.594], ["N", 0.8357, 0.0053, 0.5966], ["N", 0.6711, 0.1712, 0.5961], ["N", 0.8291, 0.5006, 0.5941], ["N", 0.0068, 0.8394, 0.5979], ["N", 0.9996, 0.3364, 0.5946], ["Ga", 0.1669, 0.6669, 0.5537], ["Ga", 0.335, 0.0001, 0.5541], ["Ga", 0.1668, 0.168, 0.5535], ["Ga", 0.3328, 0.5011, 0.5524], ["Ga", 0.5003, 0.8339, 0.5534], ["Ga", 0.4992, 0.3318, 0.5523], ["Ga", 0.6659, 0.6677, 0.5516], ["Ga", 0.834, 0.0016, 0.5538], ["Ga", 0.6672, 0.1664, 0.5537], ["Ga", 0.8326, 0.4982, 0.5518], ["Ga", 0.0038, 0.8369, 0.5532], ["Ga", 0.9994, 0.3328, 0.5529], ["N", 0.0, 0.5, 0.5389], ["N", 0.1667, 0.8333, 0.5389], ["N", 0.0, 0.0, 0.5389], ["N", 0.1667, 0.3333, 0.5389], ["N", 0.3333, 0.6667, 0.5389], ["N", 0.3333, 0.1667, 0.5389], ["N", 0.5, 0.5, 0.5389], ["N", 0.6667, 0.8333, 0.5389], ["N", 0.5, 0.0, 0.5389], ["N", 0.6667, 0.3333, 0.5389], ["N", 0.8333, 0.6667, 0.5389], ["N", 0.8333, 0.1667, 0.5389], ["Ga", 0.0, 0.5, 0.4964], ["Ga", 0.1667, 0.8333, 0.4964], ["Ga", 0.0, 0.0, 0.4964], ["Ga", 0.1667, 0.3333, 0.4964], ["Ga", 0.3333, 0.6667, 0.4964], ["Ga", 0.3333, 0.1667, 0.4964], ["Ga", 0.5, 0.5, 0.4964], ["Ga", 0.6667, 0.8333, 0.4964], ["Ga", 0.5, 0.0, 0.4964], ["Ga", 0.6667, 0.3333, 0.4964], ["Ga", 0.8333, 0.6667, 0.4964], ["Ga", 0.8333, 0.1667, 0.4964], ["N", 0.1667, 0.6667, 0.4825], ["N", 0.3333, 1.0, 0.4825], ["N", 0.1667, 0.1667, 0.4825], ["N", 0.3333, 0.5, 0.4825], ["N", 0.5, 0.8333, 0.4825], ["N", 0.5, 0.3333, 0.4825], ["N", 0.6667, 0.6667, 0.4825], ["N", 0.8333, 1.0, 0.4825], ["N", 0.6667, 0.1667, 0.4825], ["N", 0.8333, 0.5, 0.4825], ["N", 0.0, 0.8333, 0.4825], ["N", 1.0, 0.3333, 0.4825], ["Ga", 0.1667, 0.6667, 0.44], ["Ga", 0.3333, 1.0, 0.44], ["Ga", 0.1667, 0.1667, 0.44], ["Ga", 0.3333, 0.5, 0.44], ["Ga", 0.5, 0.8333, 0.44], ["Ga", 0.5, 0.3333, 0.44], ["Ga", 0.6667, 0.6667, 0.44], ["Ga", 0.8333, 1.0, 0.44], ["Ga", 0.6667, 0.1667, 0.44], ["Ga", 0.8333, 0.5, 0.44], ["Ga", 0.0, 0.8333, 0.44], ["Ga", 1.0, 0.3333, 0.44], ["N", 0.0, 0.5, 0.4261], ["N", 0.1667, 0.8333, 0.4261], ["N", 0.0, 0.0, 0.4261], ["N", 0.1667, 0.3333, 0.4261], ["N", 0.3333, 0.6667, 0.4261], ["N", 0.3333, 0.1667, 0.4261], ["N", 0.5, 0.5, 0.4261], ["N", 0.6667, 0.8333, 0.4261], ["N", 0.5, 0.0, 0.4261], ["N", 0.6667, 0.3333, 0.4261], ["N", 0.8333, 0.6667, 0.4261], ["N", 0.8333, 0.1667, 0.4261], ["Ga", 0.0, 0.5, 0.3836], ["Ga", 0.1667, 0.8333, 0.3836], ["Ga", 0.0, 0.0, 0.3836], ["Ga", 0.1667, 0.3333, 0.3836], ["Ga", 0.3333, 0.6667, 0.3836], ["Ga", 0.3333, 0.1667, 0.3836], ["Ga", 0.5, 0.5, 0.3836], ["Ga", 0.6667, 0.8333, 0.3836], ["Ga", 0.5, 0.0, 0.3836], ["Ga", 0.6667, 0.3333, 0.3836], ["Ga", 0.8333, 0.6667, 0.3836], ["Ga", 0.8333, 0.1667, 0.3836], ["N", 0.1667, 0.6667, 0.3698], ["N", 0.3333, 1.0, 0.3698], ["N", 0.1667, 0.1667, 0.3698], ["N", 0.3333, 0.5, 0.3698], ["N", 0.5, 0.8333, 0.3698], ["N", 0.5, 0.3333, 0.3698], ["N", 0.6667, 0.6667, 0.3698], ["N", 0.8333, 1.0, 0.3698], ["N", 0.6667, 0.1667, 0.3698], ["N", 0.8333, 0.5, 0.3698], ["N", 0.0, 0.8333, 0.3698], ["N", 1.0, 0.3333, 0.3698], ["H", 0.3333, 1.0, 0.3476], ["H", 0.1667, 0.1667, 0.3476], ["H", 0.3333, 0.5, 0.3476], ["H", 0.5, 0.8333, 0.3476], ["H", 0.6667, 0.6667, 0.3476], ["H", 0.6667, 0.1667, 0.3476], ["H", 0.8333, 0.5, 0.3476], ["H", 0.0, 0.8333, 0.3476], ["H", 1.0, 0.3333, 0.3476], ["Ga", 0.995, 0.4972, 0.9981], ["Ga", 0.1684, 0.8275, 0.0028], ["Ga", 0.9964, 0.003, 0.0013], ["Ga", 0.1672, 0.3317, 0.9978], ["Ga", 0.3314, 0.6599, 0.0005], ["Ga", 0.322, 0.1536, 0.9984], ["Ga", 0.5006, 0.4968, 0.0006], ["Ga", 0.6592, 0.8249, 0.0002], ["Ga", 0.5067, 0.0024, 0.0026], ["Ga", 0.6625, 0.3298, 0.9996], ["Ga", 0.8392, 0.6751, 0.9981], ["Ga", 0.8335, 0.1665, 0.9984], ["N", 0.1639, 0.6572, 0.0142], ["N", 0.3363, 0.9976, 0.0146], ["N", 0.165, 0.1664, 0.0141], ["N", 0.3347, 0.4968, 0.014], ["N", 0.4966, 0.8293, 0.0144], ["N", 0.4932, 0.3252, 0.0125], ["N", 0.6682, 0.664, 0.0137], ["N", 0.8245, 0.9963, 0.0135], ["N", 0.6717, 0.1709, 0.0144], ["N", 0.8291, 0.5011, 0.0125], ["N", 0.0034, 0.837, 0.0143], ["N", 0.9988, 0.3317, 0.0128], ["Ga", 0.1661, 0.6644, 0.0565], ["Ga", 0.3339, 0.0006, 0.0567], ["Ga", 0.167, 0.1675, 0.0561], ["Ga", 0.333, 0.499, 0.0561], ["Ga", 0.4995, 0.8324, 0.0566], ["Ga", 0.4988, 0.3317, 0.0557], ["Ga", 0.6675, 0.6663, 0.0561], ["Ga", 0.8318, 1.0, 0.0561], ["Ga", 0.6686, 0.1682, 0.0566], ["Ga", 0.833, 0.5006, 0.0554], ["Ga", 0.9998, 0.8337, 0.0564], ["Ga", 0.0001, 0.3333, 0.0553], ["N", 0.0, 0.5, 0.0703], ["N", 0.1667, 0.8333, 0.0703], ["N", 0.0, 0.0, 0.0703], ["N", 0.1667, 0.3333, 0.0703], ["N", 0.3333, 0.6667, 0.0703], ["N", 0.3333, 0.1667, 0.0703], ["N", 0.5, 0.5, 0.0703], ["N", 0.6667, 0.8333, 0.0703], ["N", 0.5, 0.0, 0.0703], ["N", 0.6667, 0.3333, 0.0703], ["N", 0.8333, 0.6667, 0.0703], ["N", 0.8333, 0.1667, 0.0703], ["Ga", 0.0, 0.5, 0.1128], ["Ga", 0.1667, 0.8333, 0.1128], ["Ga", 0.0, 0.0, 0.1128], ["Ga", 0.1667, 0.3333, 0.1128], ["Ga", 0.3333, 0.6667, 0.1128], ["Ga", 0.3333, 0.1667, 0.1128], ["Ga", 0.5, 0.5, 0.1128], ["Ga", 0.6667, 0.8333, 0.1128], ["Ga", 0.5, 0.0, 0.1128], ["Ga", 0.6667, 0.3333, 0.1128], ["Ga", 0.8333, 0.6667, 0.1128], ["Ga", 0.8333, 0.1667, 0.1128], ["N", 0.1667, 0.6667, 0.1267], ["N", 0.3333, 1.0, 0.1267], ["N", 0.1667, 0.1667, 0.1267], ["N", 0.3333, 0.5, 0.1267], ["N", 0.5, 0.8333, 0.1267], ["N", 0.5, 0.3333, 0.1267], ["N", 0.6667, 0.6667, 0.1267], ["N", 0.8333, 1.0, 0.1267], ["N", 0.6667, 0.1667, 0.1267], ["N", 0.8333, 0.5, 0.1267], ["N", 0.0, 0.8333, 0.1267], ["N", 1.0, 0.3333, 0.1267], ["Ga", 0.1667, 0.6667, 0.1692], ["Ga", 0.3333, 1.0, 0.1692], ["Ga", 0.1667, 0.1667, 0.1692], ["Ga", 0.3333, 0.5, 0.1692], ["Ga", 0.5, 0.8333, 0.1692], ["Ga", 0.5, 0.3333, 0.1692], ["Ga", 0.6667, 0.6667, 0.1692], ["Ga", 0.8333, 1.0, 0.1692], ["Ga", 0.6667, 0.1667, 0.1692], ["Ga", 0.8333, 0.5, 0.1692], ["Ga", 0.0, 0.8333, 0.1692], ["Ga", 1.0, 0.3333, 0.1692], ["N", 0.0, 0.5, 0.1831], ["N", 0.1667, 0.8333, 0.1831], ["N", 0.0, 0.0, 0.1831], ["N", 0.1667, 0.3333, 0.1831], ["N", 0.3333, 0.6667, 0.1831], ["N", 0.3333, 0.1667, 0.1831], ["N", 0.5, 0.5, 0.1831], ["N", 0.6667, 0.8333, 0.1831], ["N", 0.5, 0.0, 0.1831], ["N", 0.6667, 0.3333, 0.1831], ["N", 0.8333, 0.6667, 0.1831], ["N", 0.8333, 0.1667, 0.1831], ["Ga", 0.0, 0.5, 0.2256], ["Ga", 0.1667, 0.8333, 0.2256], ["Ga", 0.0, 0.0, 0.2256], ["Ga", 0.1667, 0.3333, 0.2256], ["Ga", 0.3333, 0.6667, 0.2256], ["Ga", 0.3333, 0.1667, 0.2256], ["Ga", 0.5, 0.5, 0.2256], ["Ga", 0.6667, 0.8333, 0.2256], ["Ga", 0.5, 0.0, 0.2256], ["Ga", 0.6667, 0.3333, 0.2256], ["Ga", 0.8333, 0.6667, 0.2256], ["Ga", 0.8333, 0.1667, 0.2256], ["N", 0.1667, 0.6667, 0.2395], ["N", 0.3333, 1.0, 0.2395], ["N", 0.1667, 0.1667, 0.2395], ["N", 0.3333, 0.5, 0.2395], ["N", 0.5, 0.8333, 0.2395], ["N", 0.5, 0.3333, 0.2395], ["N", 0.6667, 0.6667, 0.2395], ["N", 0.8333, 1.0, 0.2395], ["N", 0.6667, 0.1667, 0.2395], ["N", 0.8333, 0.5, 0.2395], ["N", 0.0, 0.8333, 0.2395], ["N", 1.0, 0.3333, 0.2395], ["H", 0.3333, 1.0, 0.2616], ["H", 0.1667, 0.1667, 0.2616], ["H", 0.3333, 0.5, 0.2616], ["H", 0.5, 0.8333, 0.2616], ["H", 0.6667, 0.6667, 0.2616], ["H", 0.6667, 0.1667, 0.2616], ["H", 0.8333, 0.5, 0.2616], ["H", 0.0, 0.8333, 0.2616], ["H", 1.0, 0.3333, 0.2616], ["O", 0.1556, 0.2504, 0.7689], ["O", 0.4918, 0.1081, 0.9152], ["O", 0.3471, 0.5662, 0.7554], ["O", 0.1734, 0.3957, 0.647], ["O", 0.2083, 0.2848, 0.8371], ["O", 0.5084, 0.4992, 0.9594], ["Y", 0.3024, 0.3663, 0.7322], ["Y", 0.8034, 0.13, 0.8659], ["O", 0.7228, 0.624, 0.7543], ["Y", 0.0622, 0.2243, 0.6767], ["O", 0.6439, 0.3341, 0.6484], ["O", 0.8685, 0.7052, 0.9583], ["Y", 0.4286, 0.2904, 0.931], ["O", 0.3231, 0.2057, 0.8861], ["O", 0.3553, 0.6633, 0.9598], ["O", 0.1957, 0.8356, 0.6533], ["O", 0.6608, 0.5443, 0.851], ["Y", 0.3588, 0.8743, 0.9383], ["O", 0.9006, 0.1052, 0.7105], ["Y", 0.1113, 0.7216, 0.878], ["Y", 0.6105, 0.1745, 0.8096], ["O", 0.1469, 0.4778, 0.811], ["O", 0.9328, 0.0634, 0.8376], ["Nb", 0.4801, 0.6306, 0.9357], ["Y", 0.7612, 0.4172, 0.8659], ["Y", 0.0175, 0.2412, 0.8043], ["O", 0.5444, 0.0169, 0.963], ["Y", 0.2963, 0.1934, 0.7961], ["O", 0.7971, 0.9403, 0.7589], ["O", 0.3917, 0.591, 0.8534], ["Y", 0.3846, 0.0527, 0.8694], ["O", 0.6264, 0.7263, 0.9023], ["O", 0.373, 0.0532, 0.7042], ["O", 0.2326, 0.7066, 0.7093], ["O", 0.1404, 0.9298, 0.8524], ["O", 0.5798, 0.1231, 0.7617], ["O", 0.3145, 0.1607, 0.6491], ["O", 0.154, 0.414, 0.7067], ["O", 0.3857, 0.4758, 0.9096], ["Y", 0.4758, 0.3335, 0.6726], ["Y", 0.6756, 0.5637, 0.8018], ["Y", 0.5009, 0.6506, 0.6712], ["O", 0.9458, 0.5005, 0.7088], ["O", 0.9418, 0.9302, 0.9012], ["O", 0.8564, 0.1929, 0.6522], ["Y", 0.0353, 0.3696, 0.9311], ["O", 0.8043, 0.3209, 0.9097], ["Nb", 0.4867, 0.7683, 0.8719], ["O", 0.1069, 0.9933, 0.7814], ["O", 0.4104, 0.2408, 0.7516], ["O", 0.1713, 0.3442, 0.9589], ["O", 0.0105, 0.0246, 0.6519], ["O", 0.7668, 0.1088, 0.8007], ["Y", 0.0205, 0.0283, 0.7411], ["Y", 0.9521, 0.4822, 0.8028], ["O", 0.6363, 0.7903, 0.9597], ["Y", 0.4488, 0.4196, 0.8671], ["Y", 0.9068, 0.6529, 0.7317], ["O", 0.9769, 0.0057, 0.962], ["Y", 0.5861, 0.7086, 0.7437], ["O", 0.6639, 0.1337, 0.7076], ["O", 0.5065, 0.4966, 0.6447], ["O", 0.5763, 0.7114, 0.7929], ["O", 0.622, 0.3461, 0.7087], ["O", 0.0137, 0.6359, 0.8365], ["O", 0.2902, 0.1143, 0.959], ["Nb", 0.5152, 0.1794, 0.7293], ["O", 0.6446, 0.3127, 0.9581], ["Y", 0.0787, 0.9093, 0.9401], ["O", 0.4536, 0.4164, 0.8065], ["Y", 0.3909, 0.8787, 0.6839], ["O", 0.627, 0.1782, 0.8574], ["O", 0.3954, 0.1035, 0.8212], ["O", 0.1185, 0.5424, 0.8958], ["Y", 0.06, 0.8268, 0.8109], ["O", 0.2244, 0.8993, 0.9066], ["Y", 0.1323, 0.4266, 0.8609], ["O", 0.4861, 0.5123, 0.7064], ["O", 0.0181, 0.2373, 0.8897], ["O", 0.6622, 0.8791, 0.8535], ["O", 0.6068, 0.407, 0.9005], ["O", 0.8465, 0.7722, 0.8208], ["Y", 0.138, 0.5609, 0.6728], ["O", 0.1903, 0.171, 0.7055], ["Y", 0.79, 0.3353, 0.679], ["Y", 0.8052, 0.5145, 0.9345], ["O", 0.3792, 0.8433, 0.8594], ["O", 0.9527, 0.4902, 0.6475], ["O", 0.558, 0.8213, 0.7042], ["O", 0.6819, 0.818, 0.649], ["O", 0.0248, 0.6522, 0.7699], ["Y", 0.1304, 0.5378, 0.7415], ["O", 0.0046, 0.8605, 0.7139], ["O", 0.9653, 0.4854, 0.9586], ["O", 0.4194, 0.753, 0.9101], ["O", 0.7295, 0.3993, 0.8112], ["O", 0.548, 0.997, 0.6506], ["Y", 0.761, 0.9076, 0.8069], ["O", 0.3461, 0.6908, 0.6507], ["O", 0.6906, 0.0347, 0.9078], ["O", 0.9471, 0.3384, 0.7664], ["O", 0.8918, 0.6319, 0.8925], ["Nb", 0.666, 0.1644, 0.9328], ["Y", 0.7992, 0.7507, 0.8715], ["Y", 0.726, 0.9973, 0.6775], ["O", 0.9177, 0.3344, 0.8431], ["Y", 0.0988, 0.0994, 0.8698], ["O", 0.8264, 0.1644, 0.9569], ["Y", 0.1541, 0.9831, 0.678], ["Y", 0.7839, 0.1349, 0.7482], ["O", 0.1777, 0.8134, 0.9637], ["Y", 0.8019, 0.951, 0.9338], ["Y", 0.3628, 0.5455, 0.8026]]}, "definitions": "The barrier for holes is the channel's valence edge less the insulator's, and that for electrons is the insulator's conduction edge less the channel's. By our own rule, the glass's valence edge passes over one filled level for every 20 anions, which in oxides usually puts it 0.2 to 0.7 eV under the highest, and with nitrogen can put it further. Its conduction edge passes over up to as many empty levels that are spread over fewer than ten atoms.", "run_times": ["r²SCAN and HSE06 on the channel's crystal (4 atoms): 11 s on 16 vCPUs (Intel Xeon).", "melt, quench and vibrations of the glass with PET-MAD, 6 runs (99 atoms): 1,892 to 1,961 s each on 4 vCPUs (AMD EPYC).", "r²SCAN relaxation of the glass in the DFT code, 6 runs (99 atoms): 139 to 394 s each on 16 vCPUs (AMD EPYC).", "levels of the glass in the DFT code, once with HSE06 and twice with dielectric-dependent PBE0, 6 runs (99 atoms): 186 to 513 s each on 16 vCPUs (AMD EPYC).", "melt and quench of the insulator on the channel with PET-MAD, 10 runs (281 atoms): 784 to 1,412 s each on 16 vCPUs (AMD EPYC, Intel Xeon).", "r²SCAN relaxation of the stack in the DFT code, 10 runs (371 atoms): 398 to 1,115 s each on 16 vCPUs (AMD EPYC, Intel Xeon)."]}